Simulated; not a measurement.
{"material": "amorphous SiO₂/largely crystalline HfO₂ with an oxide layer of 75% Sn and 25% Sc", "family": "dipole layers between amorphous silica and largely crystalline hafnia", "design": {"dopant": "Sc", "codopant": "Sn", "share": 75}, "added_cations_1e14_per_cm2": {"Sc": 1.81, "Sn": 5.44}, "method": "Learned potentials made this structure. NEP89 quenched the two films, and PET-MAD relaxed them, and then, with every mass set to 25 u, melted the middle of the stack at 5000 K, held it at 3200 K for 4.5 ps, cooled it to 1400 K in 9 ps and then to 100 K, and relaxed it. r²SCAN at 500 eV (PAW, Γ point, dipole correction) then relaxed it for up to 12 steps, towards 0.12 eV/Å. Atoms tagged 0 stayed where the potentials put them, and those tagged 2 moved as one body. The undoped stacks' and crystalline oxides' values were calculated beforehand in the DFT code, with the same PAW files. A threshold shift is the vacuum step of a blank, which is the same stack with a layer of HfO₂, less this stack's.", "check_against_measurements": "This method missed its check: for six elements, differences between mean shifts were 0.32 V off, where 0.25 was allowed and predicting no change gives 0.44. That supports a large change's direction, and not its size. The other quantities are unchecked. Measured with Sc alone, in other stacks: −0.05 V for a whole film of its oxide, with fixed charge taken out (Adachi et al., ECS Transactions 11(4), 157, 2007). No measured shift was compared for Sn.", "limits": "There is no silicon channel, gate metal or fixed charge, and the layer was put at the interface by hand. The potentials have no explicit long-range electrostatics. PET-MAD's energies favour large dipoles more than r²SCAN's do, so it probably exaggerates differences between layers. The slab's free faces can set its gap. The melt's height is fixed by an assumed volume for each oxide, which the added thickness mostly repeats.", "note": "This is one small glass. Its step scatters from glass to glass by 0.6 to 1.2 V, depending on the layer, so only the mean of many is a prediction. A state's shares are as the DFT code divides it among the atoms, and another division would give other shares.", "zero_of_the_shifts": "The blank only adds HfO₂ to HfO₂, which should shift nothing, yet its vacuum step lies 0.26 ± 0.05 V from that of the stack with no layer, for an unknown cause. So the zero of these shifts is unsure by about that much, and those from the blank were mostly more negative than the measured ones. This layer's mean shift is negative from the blank and positive from the stack with no layer, so the calculation doesn't show which way it moves a threshold.", "threshold_shift_of_all_cells_V": {"mean": -0.063, "standard_error": 0.071, "cells": 120, "mean_from_the_stack_with_no_layer": 0.221}, "r2SCAN": {"vacuum_step_hafnia_less_silica_eV": -2.058, "slab_gap_eV": 3.035, "highest_filled_state_shares": {"Si": 0.01, "O": 0.95, "Hf": 0.01, "Sn": 0.0, "Sc": 0.01}, "lowest_empty_state_shares": {"Si": 0.03, "O": 0.61, "Hf": 0.04, "Sn": 0.32, "Sc": 0.01}, "threshold_shift_V": 0.64, "largest_force_left_eV_per_angstrom": 0.09, "dopants": {"Sc": {"effective_coordination_number": 5.65, "oxygen_bond_angstrom": 2.104, "share_of_its_oxygens_on_Si": 0.25, "share_of_its_oxygens_on_Hf": 0.92}, "Sn": {"effective_coordination_number": 4.71, "oxygen_bond_angstrom": 2.016, "share_of_its_oxygens_on_Si": 0.46, "share_of_its_oxygens_on_Hf": 0.5}}, "Si_O_Si_bridges": 39, "oxygens_on_one_Si": 18, "O_O_bonds": 0}, "structure_from_the_learned_potentials": {"cell_angstrom": [10.5, 10.5, 29.0], "elements": "Si O O Si Si Si Si O O Si Si O Si O O O O O O Si O O Si O O O O Si O Si O Si O O O O O O Si O O O Si O Si O Si Si O Si O Si Si O O Si O O O O O O O Si O Si O O O O O O O O O Hf Hf Hf O O O Hf O Hf O Hf O Hf Hf Hf O O O Hf O O Hf Hf O O Hf Hf O O O Hf O O Hf O O Hf O O O O O Hf Hf O O Hf O O Hf O O Hf Hf O O O O O O O O O O O Hf O O O O O O O O O Sn O O O Sn Sn O Sn Sn Sn O O O Sc Sc O O", "tags": "00011000001101010111011001100101111101110100111110001101111001001010101012121222221222212211211211212121112211121121212211221222211121121121112211111111111111111111111", "positions_angstrom": [[0.76, 0.581, 5.779], [4.452, 4.374, 7.945], [8.65, 3.185, 6.668], [5.876, 8.179, 11.821], [9.439, 4.269, 10.45], [4.683, 7.5, 6.478], [5.706, 1.906, 5.871], [0.191, 9.733, 6.485], [2.17, 0.05, 5.126], [8.631, 1.666, 6.079], [7.137, 5.441, 11.923], [6.641, 7.25, 8.991], [9.533, 9.768, 7.628], [7.704, 5.607, 15.802], [4.379, 6.017, 5.865], [9.657, 2.808, 11.11], [1.183, 1.844, 6.704], [2.249, 9.82, 10.211], [6.998, 7.022, 11.884], [7.475, 2.212, 14.927], [5.341, 3.475, 5.606], [5.541, 9.777, 8.868], [4.973, 3.42, 11.634], [3.704, 10.429, 7.381], [3.813, 7.754, 7.834], [3.382, 2.329, 15.42], [0.068, 5.266, 11.027], [9.352, 4.511, 7.271], [2.787, 3.875, 5.968], [8.605, 4.909, 14.657], [4.206, 8.718, 5.488], [3.824, 6.624, 16.126], [10.302, 9.803, 9.044], [5.102, 8.151, 13.245], [9.209, 8.527, 18.069], [4.233, 2.828, 12.981], [7.197, 1.58, 5.328], [5.068, 0.595, 14.29], [3.225, 4.33, 9.137], [4.226, 0.054, 11.905], [8.646, 0.603, 7.321], [4.817, 7.938, 10.584], [1.56, 3.396, 6.915], [2.054, 3.38, 8.46], [5.186, 8.167, 9.013], [2.298, 9.832, 14.011], [1.345, 6.251, 10.836], [3.112, 0.54, 10.849], [6.812, 9.512, 11.691], [7.62, 7.162, 7.627], [9.89, 1.242, 5.085], [4.726, 0.668, 8.411], [4.613, 2.23, 14.444], [3.923, 3.738, 10.464], [8.622, 8.436, 7.624], [0.694, 9.334, 10.314], [7.942, 4.846, 10.674], [3.926, 1.282, 9.634], [2.05, 1.605, 11.464], [9.582, 4.357, 8.868], [0.354, 4.46, 6.636], [0.763, 7.712, 10.389], [4.675, 0.869, 5.151], [4.265, 4.461, 6.32], [7.648, 1.277, 13.613], [3.661, 10.243, 5.756], [2.413, 5.66, 9.713], [8.454, 5.859, 7.042], [1.934, 6.351, 12.346], [5.608, 1.663, 7.488], [1.092, 3.65, 13.501], [6.298, 7.531, 6.74], [9.748, 5.227, 20.161], [6.564, 1.601, 23.912], [7.678, 3.53, 18.304], [5.126, 1.6, 22.387], [0.906, 1.413, 18.562], [10.381, 5.096, 22.382], [6.238, 10.349, 22.1], [9.009, 5.094, 23.851], [3.712, 6.856, 21.907], [10.376, 1.6, 22.384], [7.174, 10.384, 18.36], [5.123, 8.602, 22.392], [3.71, 10.353, 21.904], [7.711, 10.349, 23.484], [8.97, 3.34, 21.899], [3.735, 6.635, 19.637], [7.714, 6.848, 23.485], [7.714, 3.345, 23.482], [0.019, 10.164, 11.556], [7.93, 6.25, 18.178], [3.752, 8.605, 23.864], [1.301, 5.149, 17.971], [7.772, 1.653, 19.967], [8.964, 6.85, 21.9], [3.999, 3.398, 19.771], [8.645, 10.241, 19.783], [1.312, 8.6, 23.912], [4.986, 5.113, 20.333], [2.461, 6.85, 23.489], [6.502, 1.855, 18.397], [6.247, 3.348, 22.091], [7.319, 8.515, 19.932], [8.701, 3.312, 14.997], [8.845, 7.183, 16.522], [0.997, 3.348, 22.092], [6.57, 5.096, 23.912], [0.249, 1.527, 12.136], [7.161, 8.466, 16.56], [0.059, 6.583, 17.499], [2.463, 3.348, 23.486], [1.164, 1.204, 16.538], [10.047, 8.6, 20.3], [0.99, 6.85, 22.098], [1.772, 10.098, 19.213], [0.988, 10.351, 22.098], [5.905, 8.713, 18.186], [2.459, 10.351, 23.488], [9.004, 8.6, 23.855], [9.947, 5.881, 14.783], [3.671, 0.036, 19.717], [3.754, 1.6, 23.861], [3.719, 3.346, 21.903], [9.102, 3.306, 19.701], [6.239, 6.851, 22.101], [1.317, 5.097, 23.912], [10.375, 8.601, 22.384], [5.13, 5.097, 22.388], [0.214, 3.365, 18.372], [9.557, 9.056, 15.408], [1.57, 8.908, 16.725], [8.96, 10.351, 21.898], [2.552, 4.737, 19.512], [5.081, 1.584, 20.204], [6.564, 8.599, 23.915], [9.72, 0.361, 18.115], [4.493, 8.615, 20.035], [1.312, 1.603, 23.913], [7.44, 1.419, 16.36], [0.78, 8.469, 18.45], [10.265, 1.594, 20.281], [3.758, 5.099, 23.857], [9.004, 1.595, 23.857], [4.731, 10.406, 18.067], [1.452, 4.418, 16.066], [4.387, 8.227, 16.158], [2.749, 6.714, 14.889], [6.007, 2.951, 14.9], [8.028, 5.012, 13.191], [4.07, 9.232, 14.446], [0.3, 1.173, 14.158], [6.097, 2.304, 11.264], [2.989, 6.273, 17.491], [6.13, 0.678, 12.365], [0.827, 9.994, 15.296], [5.123, 3.358, 18.108], [1.377, 5.559, 14.076], [8.692, 7.024, 19.834], [1.44, 2.623, 15.168], [4.999, 5.564, 15.977], [2.698, 1.911, 19.314], [1.819, 7.202, 19.483], [8.368, 10.113, 16.694], [6.29, 5.132, 17.422], [5.662, 4.816, 12.029], [5.344, 6.788, 18.361]]}, "structure_after_r2SCAN": {"cell_angstrom": [10.5, 10.5, 29.0], "elements": "Si O O Si Si Si Si O O Si Si O Si O O O O O O Si O O Si O O O O Si O Si O Si O O O O O O Si O O O Si O Si O Si Si O Si O Si Si O O Si O O O O O O O Si O Si O O O O O O O O O Hf Hf Hf O O O Hf O Hf O Hf O Hf Hf Hf O O O Hf O O Hf Hf O O Hf Hf O O O Hf O O Hf O O Hf O O O O O Hf Hf O O Hf O O Hf O O Hf Hf O O O O O O O O O O O Hf O O O O O O O O O Sn O O O Sn Sn O Sn Sn Sn O O O Sc Sc O O", "tags": "00011000001101010111011001100101111101110100111110001101111001001010101012121222221222212211211211212121112211121121212211221222211121121121112211111111111111111111111", "positions_angstrom": [[0.76, 0.581, 5.779], [4.452, 4.374, 7.945], [8.65, 3.185, 6.668], [5.905, 8.258, 11.805], [9.432, 4.322, 10.448], [4.683, 7.5, 6.478], [5.706, 1.906, 5.871], [0.191, 9.733, 6.485], [2.17, 0.05, 5.126], [8.631, 1.666, 6.079], [7.118, 5.521, 11.878], [6.639, 7.253, 8.992], [9.533, 9.768, 7.628], [7.716, 5.734, 15.753], [4.379, 6.017, 5.865], [9.647, 2.87, 11.124], [1.183, 1.844, 6.704], [2.253, 9.865, 10.204], [7.037, 7.111, 11.868], [7.466, 2.344, 14.906], [5.341, 3.475, 5.606], [5.546, 9.78, 8.853], [4.954, 3.504, 11.618], [3.704, 10.429, 7.381], [3.813, 7.754, 7.834], [3.356, 2.452, 15.406], [0.058, 5.331, 11.012], [9.352, 4.511, 7.271], [2.787, 3.875, 5.968], [8.599, 5.019, 14.6], [4.206, 8.718, 5.488], [3.824, 6.79, 16.065], [10.3, 9.839, 9.04], [5.162, 8.238, 13.251], [9.155, 8.639, 18.048], [4.219, 2.935, 12.972], [7.197, 1.58, 5.328], [5.024, 0.703, 14.288], [3.213, 4.349, 9.12], [4.205, 0.091, 11.935], [8.646, 0.603, 7.321], [4.832, 7.982, 10.588], [1.56, 3.396, 6.915], [2.054, 3.38, 8.46], [5.187, 8.175, 9.006], [2.228, 9.856, 13.919], [1.346, 6.296, 10.798], [3.112, 0.578, 10.85], [6.805, 9.616, 11.665], [7.62, 7.162, 7.627], [9.89, 1.242, 5.085], [4.726, 0.668, 8.411], [4.592, 2.339, 14.433], [3.888, 3.765, 10.455], [8.622, 8.436, 7.624], [0.699, 9.379, 10.303], [7.939, 4.914, 10.648], [3.956, 1.294, 9.645], [2.067, 1.659, 11.458], [9.582, 4.357, 8.868], [0.354, 4.46, 6.636], [0.767, 7.76, 10.367], [4.675, 0.869, 5.151], [4.265, 4.461, 6.32], [7.62, 1.357, 13.629], [3.661, 10.243, 5.756], [2.396, 5.688, 9.671], [8.454, 5.859, 7.042], [1.958, 6.406, 12.297], [5.608, 1.663, 7.488], [1.124, 3.765, 13.472], [6.298, 7.531, 6.74], [9.728, 5.463, 20.092], [6.534, 1.838, 23.858], [7.658, 3.72, 18.244], [5.096, 1.837, 22.332], [0.887, 1.613, 18.538], [10.352, 5.332, 22.328], [6.209, 10.586, 22.045], [8.979, 5.331, 23.796], [3.683, 7.092, 21.853], [10.346, 1.837, 22.329], [7.159, 10.566, 18.316], [5.094, 8.838, 22.338], [3.681, 10.59, 21.85], [7.682, 10.586, 23.43], [8.941, 3.577, 21.845], [3.706, 6.836, 19.564], [7.684, 7.085, 23.43], [7.685, 3.582, 23.428], [0.031, 10.218, 11.544], [7.898, 6.422, 18.131], [3.723, 8.842, 23.81], [1.273, 5.377, 17.928], [7.765, 1.86, 19.905], [8.935, 7.087, 21.846], [3.979, 3.608, 19.713], [8.6, 10.438, 19.756], [1.282, 8.837, 23.857], [4.96, 5.334, 20.272], [2.432, 7.087, 23.435], [6.485, 2.045, 18.351], [6.218, 3.585, 22.037], [7.275, 8.715, 19.899], [8.709, 3.428, 14.973], [8.811, 7.337, 16.442], [0.968, 3.585, 22.037], [6.54, 5.333, 23.858], [0.263, 1.582, 12.104], [7.143, 8.65, 16.512], [0.062, 6.797, 17.337], [2.434, 3.585, 23.431], [1.108, 1.373, 16.516], [10.029, 8.837, 20.256], [0.961, 7.087, 22.044], [1.757, 10.291, 19.173], [0.959, 10.588, 22.044], [5.869, 8.911, 18.116], [2.43, 10.588, 23.434], [8.975, 8.837, 23.8], [9.931, 6.001, 14.651], [3.652, 0.245, 19.652], [3.725, 1.837, 23.806], [3.69, 3.583, 21.849], [9.084, 3.533, 19.635], [6.21, 7.088, 22.047], [1.288, 5.334, 23.857], [10.346, 8.838, 22.33], [5.101, 5.334, 22.333], [0.19, 3.572, 18.323], [9.569, 9.183, 15.409], [1.607, 9.108, 16.696], [8.931, 10.588, 21.843], [2.532, 4.933, 19.459], [5.068, 1.803, 20.152], [6.535, 8.836, 23.86], [9.744, 0.457, 18.115], [4.45, 8.825, 19.97], [1.282, 1.84, 23.859], [7.456, 1.58, 16.351], [0.734, 8.683, 18.386], [10.244, 1.835, 20.231], [3.728, 5.336, 23.802], [8.975, 1.832, 23.803], [4.71, 10.614, 18.007], [1.437, 4.586, 16.025], [4.374, 8.391, 16.091], [2.755, 6.855, 14.82], [5.989, 3.059, 14.888], [7.948, 5.037, 13.166], [4.023, 9.33, 14.34], [0.314, 1.288, 14.122], [6.085, 2.382, 11.285], [2.987, 6.435, 17.425], [6.106, 0.759, 12.378], [0.826, 10.144, 15.262], [5.113, 3.559, 18.059], [1.38, 5.676, 14.032], [8.663, 7.252, 19.76], [1.422, 2.775, 15.151], [4.999, 5.727, 15.922], [2.688, 2.113, 19.245], [1.747, 7.344, 19.362], [8.367, 10.268, 16.671], [6.269, 5.31, 17.373], [5.626, 4.928, 11.941], [5.308, 6.993, 18.298]]}, "run_times": ["melt and quench of 2 cells with the learned potential PET-MAD, 64 runs (167 atoms): 2,119 to 5,516 s each on 4 vCPUs (AMD EPYC, Intel Xeon).", "r²SCAN relaxation, 127 runs (167 atoms): 116 to 1,240 s each on 16 vCPUs (AMD EPYC, Intel Xeon).", "HSE06 single point, 4 runs (167 atoms): 439 to 842 s each on 16 vCPUs (AMD EPYC, Intel Xeon)."]}